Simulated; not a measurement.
{"formula": "C7H15F6N2O2P", "space_group": "P2_1", "property": "spin–orbit splittings at the band edges", "method": {"name": "r²SCAN with spin–orbit coupling", "program": "dft", "known_error": "In our tests on 11 semiconductors with no atom heavier than tellurium, r²SCAN's split-off energies were typically 5% under the measured ones (in Carrier and Wei, arXiv:cond-mat/0403409), while its gaps are usually too narrow, and its spin splittings have had only one test against measurement (Sakano et al., arXiv:1205.3005)."}, "notes": ["The bands, and so the gap, were made self-consistent with spin–orbit coupling, with no atom moved.", "Coordinates of k are in the reciprocal axes of the conventional cell.", "The remaining notes are on the crystal's structure and ground state.", "In a crystal of molecules, the gap in r²SCAN+rVV10 was typically 35 to 45% narrower than by G₀W₀ in our tests."], "caution": "The crystal's structure or ground state is in some doubt; see the notes after the results.", "structure": {"cell": {"a": 6.251, "b": 7.971, "c": 11.326, "beta": 104.77}, "sites": [["C", "2a", -0.0034, 0, 0.2119], ["C", "2a", 0.0812, 0.4185, 0.9121], ["C", "2a", 0.2743, 0.7831, 0.1156], ["C", "2a", 0.2932, 0.0614, 0.3923], ["C", "2a", 0.3295, 0.8383, 0.2461], ["C", "2a", 0.3305, 0.1391, 0.1863], ["C", "2a", 0.4728, 0.6175, 0.552], ["H", "2a", 0.0702, 0.6264, 0.7913], ["H", "2a", 0.0635, 0.4252, 0.7222], ["H", "2a", 0.1794, 0.5166, 0.5028], ["H", "2a", 0.1823, 0.1649, 0.3981], ["H", "2a", 0.3509, 0.5357, 0.9458], ["H", "2a", 0.2498, 0.953, 0.4403], ["H", "2a", 0.2506, 0.7565, 0.2996], ["H", "2a", 0.2746, 0.2629, 0.2056], ["H", "2a", 0.2664, 0.1135, 0.0893], ["H", "2a", 0.3084, 0.6493, 0.1148], ["H", "2a", 0.3716, 0.8473, 0.0618], ["H", "2a", 0.4348, 0.7314, 0.5964], ["H", "2a", 0.47, 0.6487, 0.4578], ["H", "2a", 0.49, 0.6337, 0.7872], ["H", "2a", 0.4925, 0.338, 0.7151], ["P", "2a", 0.1711, -0.0053, 0.7218], ["O", "2a", 0.0443, 0.8023, 0.0528], ["O", "2a", 0.3203, 0.4868, 0.557], ["N", "2a", 0.2723, 0.4446, 0.9816], ["N", "2a", 0.243, 0.0116, 0.2588], ["F", "2a", 0.079, 0.1348, 0.615], ["F", "2a", 0.0925, 0.8478, 0.6198], ["F", "2a", 0.0702, 0.4908, 0.2511], ["F", "2a", 0.2493, 0.1418, 0.8199], ["F", "2a", 0.2574, 0.8545, 0.8255], ["F", "2a", 0.4094, -0.0019, 0.6912]], "relaxed_in": "r²SCAN+rVV10", "starting_structure": "a measured one from the Crystallography Open Database"}, "values": {"r²SCAN_gap_without_the_coupling_eV": 5.29, "r²SCAN_gap_with_the_coupling_eV": 5.29, "valence_top_at": "zone-boundary point k = (0, 0, 0.5)", "conduction_bottom_at": "Γ", "valence_spin_splitting_meV": 0, "valence_spin_splitting_coefficient_α_eV_Å": "under 0.05", "conduction_spin_splitting_meV": 0, "conduction_spin_splitting_coefficient_α_eV_Å": "under 0.05"}, "ground_state": {"method": "r²SCAN+rVV10", "program": "dft", "energy_above_hull_meV_per_atom": 186, "magnetic_order": "none"}, "notes_on_the_results": {"notes": ["Without the coupling, neither edge is a threefold level that lies clear of the other bands, so no split-off energy is given.", "Spins at the valence edge: the band's two branches lie within 1 meV of each other. Near the zone-boundary point k = (0, 0, 0.5) they have no splitting that is linear in k, or one with a coefficient under 0.05 eV Å.", "Spins at the conduction edge: the band's two branches lie within 1 meV of each other. Near Γ they have no splitting that is linear in k, or one with a coefficient under 0.05 eV Å.", "The remaining notes are on the crystal's structure and ground state.", "The crystal's relaxation moved far from the starting structure."]}, "run_times": {"this_property": ["r²SCAN single point, 2 runs (66 atoms): 18 s (24 k-points) and 31 s (72 k-points) on 16 vCPUs.", "r²SCAN single point with band energies, 2 runs (66 atoms, 24 k-points): 20 s (bands at 21 k-points) and 50 s (bands at 74 k-points) on 16 vCPUs.", "r²SCAN+SOC single point with band energies (66 atoms, 24 k-points, with a search for the band edges over many further k-points): 2.2 min on 16 vCPUs (AMD EPYC).", "Together these used 67 vCPU-minutes."]}}